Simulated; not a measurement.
{"step": "CHC* + O* → C2* + OH*", "face": "Cu(111)", "about": "Part of a network of reactions for the thermal atomic layer deposition of Cu on itself. The slab was cut from the crystal at rev-vdW-DF2's lattice (a = 3.608 Å), and is 6.2 Å thick, with its lowest 50% of atoms held. In rev-vdW-DF2's tests of this slab with Cl, CO and an adatom, a finer k-mesh than the energies' moved an energy of adsorption by up to 0.02 eV (1.4%), a wider cell (where the site was the same) by 0.03 eV (2.2%), and more held layers by 0.04 eV (3.0%), where the percentages are of those energies' mean size.", "method": "Plane-wave PAW DFT in our DFT code. rev-vdW-DF2 made the structures and vibrations, from starts that learned potentials proposed, and r²SCAN+rVV10, optB88-vdW and RPBE are single points on those structures. optB88-vdW is close kin to rev-vdW-DF2, so their agreement shows little, and RPBE has no dispersion, so it binds large fragments too weakly. A star marks what is adsorbed. Each fragment is alone in its cell on a clean face, where a film that grows is crowded and rough. Energies are electronic, with no zero-point energy unless they say so. The slab is Cu64, with its lowest 32 atoms held, in a cell of 0.90 nm² by 22.5 Å, with a dipole correction. Its k-mesh is 2×2 shifted for structures and 4×4 shifted for energies, which are extrapolated from a Gaussian smearing of 0.2 eV. Each energy had a search for lower electronic states. rev-vdW-DF2's also tested for a magnet, and the other methods have spin only where it found one. Wavenumbers are with the slab held still, so by the reduced mass the stretch of a bond to one of its atoms is too low, by up to about half where that atom is much the lighter. Reactants and products are each at their lowest found, and apart, from runs that aren't among those timed here. Atoms count as bonded within 1.22 times the sum of their covalent radii plus 0.1 Å, and hollows of different stacking aren't told apart.", "search": "The learned potential PET-MAD began 18 scans and 40 guesses with the bonds half made, and refined the lowest, which it also tried at 24 other places. Another learned potential climbed from 32 copies of the lowest tops. DFT tried 2 of the lowest paths, and a lower one may exist. Moves between sites and conformers are taken to be faster than the step. One calculator jumped between all these structures, which is the likely cause of any warning on its trajectory's energy.", "known_errors": ["Against 15 barriers of small molecules on Ru, Rh, Ir and NiAl, derived from measurements (three are those of functionals that match molecular beams, one of them RPBE), the mean absolute error was 0.41 eV (46% of the mean size) in rev-vdW-DF2, 0.50 (55%) in r²SCAN+rVV10, 0.35 (39%) in optB88-vdW and 0.16 (18%) in RPBE. On average rev-vdW-DF2 put the 7 from the gas 0.56 eV (77%) too low, the 5 splittings on the surface 0.29 eV (31%) too low and the 3 recombinations 0.28 eV (22%) too high. In rev-vdW-DF2, 29 differences between them of over 0.2 eV (0.87 on average) were 58% off, and 86% had the right sign. So rev-vdW-DF2 missed our pass mark (0.2 eV and 25%, with differences under 50% off and 85% right in sign). RPBE met it. Trends between faces are barely tested. No measured case had a halogen, a precursor or a large ligand, or was on Mo or a silicide.", "A random 162 steps were searched again on PET-MAD alone, about three times as hard and from another seed. In rev-vdW-DF2 its top was over 0.1 eV lower (about 14% of a typical barrier) in 24, and that much higher in 11. Only 10 of the lower ones were converged saddles that lead to the products, and those were at most 0.5 eV lower.", "As a test of the program alone, VASP made r²SCAN+rVV10 single points on the same structures for 1099 steps of smaller fragments without spin. Its barriers differed from our DFT code's by a mean 0.004 eV (0.6% of their mean size), and by at most 0.03."], "outcome": "The top is a saddle that was converged on DFT's forces, with a negative curvature along its mode. DFT relaxations from its two sides gave the structures before and after it. Those could stop at 0.05 eV/Å, so either may be a shelf and no true minimum.", "top_above_the_reactants_eV": {"rev-vdW-DF2": 0.89, "r²SCAN+rVV10": 0.98, "optB88-vdW": 0.89, "RPBE": 0.87, "range": "0.11 eV, 12% of their mean size (0.09 eV without RPBE)"}, "reaction_energy_eV": {"rev-vdW-DF2": -0.01, "r²SCAN+rVV10": -0.08, "optB88-vdW": -0.01, "RPBE": 0.05, "range": "0.13 eV, of values near zero (0.07 eV without RPBE)", "signs": "differ, but only by RPBE's"}, "rates": {"about": "By transition-state theory, at kT/h over the highest in free energy of the top and the two sides, with no tunnelling, diffusion or count of equivalent paths. Where two fragments meet, a constant is per site, and is to be multiplied by both coverages. The adsorbate's atoms vibrate harmonically on a rigid slab, with imaginary modes and those under 50 cm⁻¹ raised to that, which understates the entropy of what is loosely bound.", "°C": [200, 300, 400], "forward": {"rev-vdW-DF2_zero_point_change_to_the_top_eV": -0.13, "rev-vdW-DF2_prefactor_over_the_top_at_300_°C_per_s": "1.3e+13", "log10_rate_constant_per_s": {"rev-vdW-DF2": [4.9, 6.4, 7.4], "r²SCAN+rVV10": [4.0, 5.6, 6.8], "optB88-vdW": [4.9, 6.4, 7.4], "RPBE": [5.1, 6.5, 7.6], "range": [1.1, 0.9, 0.8], "range_without_RPBE": [0.9, 0.8, 0.6]}}, "backward": {"rev-vdW-DF2_zero_point_change_to_the_top_eV": -0.14, "rev-vdW-DF2_prefactor_over_the_top_at_300_°C_per_s": "1.0e+13", "log10_rate_constant_per_s": {"rev-vdW-DF2": [4.8, 6.3, 7.3], "r²SCAN+rVV10": [3.1, 4.8, 6.1], "optB88-vdW": [4.8, 6.3, 7.3], "RPBE": [5.6, 6.9, 7.9], "range": [2.5, 2.1, 1.8], "range_without_RPBE": [1.7, 1.5, 1.2]}}}, "in_rev-vdW-DF2": {"apart": {"CHC*": "C to 3 Cu (×2)", "O*": "O to 3 Cu", "C2*": "C to 3 Cu (×2)", "OH*": "O to 3 Cu"}, "along_the_path": {"before": {"eV_against_the_top_on_the_structures_mesh": -0.8, "parting_C2–H3_Å": 1.08, "forming_H3–O4_Å": 2.8, "bonded": "C to 3 Cu; C to 2 Cu; O to 3 Cu"}, "top": {"eV_against_the_top_on_the_structures_mesh": 0.0, "parting_C2–H3_Å": 1.4, "forming_H3–O4_Å": 1.24, "bonded": "C to 3 Cu; C to 2 Cu; O to 3 Cu"}, "after": {"eV_against_the_top_on_the_structures_mesh": -0.92, "parting_C2–H3_Å": 3.97, "forming_H3–O4_Å": 0.97, "bonded": "C to 3 Cu (×2); O to 3 Cu"}}, "at_the_top": {"bonds_to_the_slab_Å": {"C1–Cu(s)": [1.94, 2.06, 2.08], "C2–Cu(s)": [2.18, 2.34], "O4–Cu(s)": [1.94, 2.0, 2.06]}, "own_bonds_Å": {"C1–C2": 1.29, "C2–H3": 1.4, "H3–O4": 1.24}, "bader_charge_e": -1.47, "bader_charges_e": {"C1": -0.49, "C2": -0.43, "H3": 0.49, "O4": -1.04}, "work_function_eV": {"clean": 5.02, "with_it": 5.4}, "d_band_centre_of_the_bonded_atoms_when_clean_eV": -2.44, "largest_move_of_a_slab_atom_Å": 0.19, "wavenumbers_cm-1": "1404i 155 200 279 290 318 384 409 540 1119 1281 1708", "structure_Å": "C1 0.00 0.00 1.37; C2 -0.17 1.23 1.72; H3 -0.76 2.49 1.83; O4 -1.29 3.51 1.35; Cu(s) 1.40 0.76 0.05; Cu(s) 0.04 -1.52 0.17; Cu(s) -1.37 0.70 -0.03; Cu(s) 0.12 2.95 -0.03; Cu(s) -1.21 5.13 0.18; Cu(s) -2.60 2.92 0.06"}}, "run_times": ["a search for a fragment's poses with the learned potential PET-MAD (67 atoms): 107 s on 16 vCPUs (AMD EPYC).", "a search for a step's saddles with the learned potential PET-MAD (68 atoms): 338 s on 16 vCPUs (AMD EPYC).", "rev-vdW-DF2 search for a saddle and its ends in our DFT code, with the learned potential PET-MAD choosing the steps (68 atoms): 612 s on 16 vCPUs (AMD EPYC).", "rev-vdW-DF2 relaxation of a slab in our DFT code (64 atoms): 33 s on 16 vCPUs (AMD EPYC).", "rev-vdW-DF2 single point on a slab in our DFT code, with a search for lower electronic states, 3 runs (64 to 68 atoms): 61 to 593 s each on 16 vCPUs (AMD EPYC, Intel Xeon).", "r²SCAN+rVV10 single point on a slab in our DFT code, with a search for lower electronic states, 2 runs (64 to 68 atoms): 156 to 158 s each on 16 vCPUs (AMD EPYC).", "optB88-vdW single point on a slab in our DFT code, with a search for lower electronic states, 2 runs (64 to 68 atoms): 51 to 210 s each on 16 vCPUs (AMD EPYC, Intel Xeon).", "RPBE single point on a slab in our DFT code, with a search for lower electronic states, 2 runs (64 to 68 atoms): 42 to 52 s each on 16 vCPUs (AMD EPYC).", "searches for saddles and their ends with a learned potential, and not DFT (68 atoms): 9 s on one shared H100.", "rev-vdW-DF2 force constants of an adsorbate by finite differences in our DFT code (68 atoms): 262 s on 16 vCPUs (AMD EPYC)."]}